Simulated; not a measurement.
{"formula": "K3PaSn2S6", "space_group": "C2/m", "property": "point defect", "of": {"defect": "Sn on K's site", "site": ["K", "4g", 0, 0.3246, 0]}, "method": {"name": "r²SCAN+rVV10 supercell at one k-point, searched from several starting structures in PBEsol, corrected for its size, and set against HSE06's band edges", "program": "VASP 6.6.1, with our DFT code for the band edges and the permittivity, and pydefect 0.10.1 for the correction"}, "notes": ["Charges from +3 to +1 were calculated, in a supercell of 48 atoms whose images lie 11.2 Å apart. There, at one mean-value k-point, away from Γ, VASP relaxed eleven defect structures with PBEsol, and then, with r²SCAN+rVV10, the best at each charge that the defect held. A relaxation stops, often at its first step in the second functional, once it is predicted to gain under 4 meV more in the first or 8 meV in the second, and that gain is counted. One that runs out of steps may have up to 50 meV left. The size correction (after Kumagai and Oba) uses a static permittivity of 7 to 42 by axis. Of two sites it is on the one that is lowest at a charge of +3, by 0.17 eV in PBEsol. Its other charges were started only there, and on another site its levels may differ.", "Only the nearest neighbours are listed, so longer bonds may be left out.", "The remaining notes are on the crystal's structure and ground state.", "Few compounds of Pa have been made, so a missing competing phase is likelier than usual.", "The gap in r²SCAN+rVV10 is typically 20 to 30% too narrow, by our tests.", "With spin–orbit coupling a gap in r²SCAN+rVV10 is usually too narrow, so it needn't be nearer the real one than the gap without."], "caution": "Some of these results are doubtful; see the notes after them.", "structure": {"cell": {"a": 7.24, "b": 12.52, "c": 7.479, "beta": 108.74}, "sites": [["K", "2a", 0, 0, 0], ["K", "4g", 0, 0.3246, 0], ["Pa", "2d", 0, 0.5, 0.5], ["Sn", "4h", 0, 0.1653, 0.5], ["S", "4i", 0.2609, 0, 0.7071], ["S", "8j", 0.2228, 0.3454, 0.7049]], "relaxed_in": "r²SCAN+rVV10", "starting_structure": "a calculated one from the Alexandria database"}, "values": {"host_band_gap_eV": 2.06, "stable_charges": [1, 0], "further_charges_may_be_stable": true, "transition_levels": [{"charges": "+1/0", "above_valence_band_eV": 1.5, "below_conduction_band_eV": 0.56, "kind": "electron localised at the defect"}], "formation_energy_with_fermi_level_at_valence_band_top_eV": {"+1": -0.52, "0": 0.98}, "formation_energy_with_fermi_level_in_mid_gap_eV": 0.51, "growth_for_these_energies": {"favours_the_defect": "most", "chemical_potentials_from_elements_at_0_K_eV": {"Sn": 0.0, "K": -1.97}, "in_equilibrium_with": ["elemental Sn", "solid SnS from the Materials Project", "solid KPa₂S₅ (structure by analogy)"]}, "opposite_growth": {"chemical_potentials_from_elements_at_0_K_eV": {"Sn": -0.22, "K": -1.94}, "in_equilibrium_with": ["solid K₃PaS₄ (structure by analogy)", "solid K₂SnS₃ from the Materials Project"], "adds_to_formation_energy_eV": 0.25}, "unpaired_electrons": {"+1": 0, "0": 1}, "capture_of_a_carrier": {"charge_before": 0, "captures": "hole", "zero_phonon_line_eV": 1.5, "relaxation_energy_eV": 0.43, "mean_phonon_energy_meV": 34, "huang_rhys_factor": 12.5, "classical_barrier_to_nonradiative_capture_eV": 0.67, "emission_peak_if_radiative_eV": 1.07, "emission_width_at_300_K_eV": 0.38}}, "ground_state": {"method": "r²SCAN+rVV10", "program": "our DFT code", "energy_above_hull_meV_per_atom": 0, "magnetic_order": "none"}, "notes_on_the_results": {"notes": ["Aligned by the mean electrostatic potential, HSE06's valence-band top lies 0.19 eV below r²SCAN+rVV10's, and its conduction-band bottom 0.59 eV above r²SCAN+rVV10's, whose gap is 1.28 eV with the supercell's settings. These values leave out spin–orbit coupling, which narrows the ground state's gap by 0.16 eV. Unless it is said below, a deep level stays put while those edges move, so its depth changes by that edge's shift.", "At the level (+1/0) the electron is localised on a single Pa (one with 6 S neighbours). Its energy is taken from the orbital that it fills, in the distorted cell with that orbital empty, since r²SCAN would spread it out, and moves with the conduction-band bottom from r²SCAN to HSE06. It isn't known whether the defect can turn negative, since no starting structure put a second electron into the first one's distortion.", "At a charge of +1, it has 5 S at 2.67 to 3.45 Å, where K had 6 S at 3.14 to 3.25 Å (of which 1 S is now 3.49 Å away), and lies 0.3 Å off the site. At a charge of 0 the defect has the localised electron. 99% of its orbital is on one Pa. The Pa's 6 bonds to S, of 2.65 to 2.73 Å, lengthen by between 0.06 and 0.09 Å.", "At a charge of 0 the defect can capture a hole from the valence-band top, which frees 1.50 eV. The atoms then move, by 1.9 amu^½ Å in mass-weighted distance, and give 0.43 eV to phonons, so the emission peaks at 1.07 eV. Of that relaxation, 0.20 eV is the correction for the cell's size, mostly for the ions' polarisation beyond it. The motion and its forces are only those within the cell. By the forces that set off that motion, the phonons' mean energy is 34 meV, and so the Huang–Rhys factor is 13. That makes the band 0.29 eV wide at half its height in the cold, and 0.38 eV at 300 K. The two states' parabolas cross 0.67 eV up, which is the classical barrier to capture without light. Any error in HSE06's gap passes into these energies. Stiff modes rule the phonons' mean energy, so the Huang–Rhys factor is a lower bound. In our tests in GaN, this method's emission peaks were 0.15 to 0.9 eV too low.", "Much of the conduction-band bottom lies on Pa, whose 5f levels r²SCAN+rVV10 misplaces, so the defect's levels are less sure than usual. No run was made at a negative charge, since the search stops where PBEsol shows no level of the defect's own for more electrons, so such a state isn't ruled out.", "By this method an electron also traps itself in the perfect crystal, by 0.40 eV, so no more than the rest of its depth binds it to the defect.", "With the Fermi level less than 0.52 eV above the valence-band top its energy is below zero, so it would form until it had pushed the Fermi level back."], "on_the_method": {"known_error": "This sort of defect wasn't checked systematically, but donors' levels deeper than 0.1 eV were 0.4 eV from measured ones on average, and anion vacancies' 0.6 eV; formation energies were 0.5 eV off for Schottky and Frenkel pairs, nearly all in halides, and a like calculation of neutral oxygen vacancies was 0.8 eV off."}}, "run_times": {"this_property": ["Our DFT code, r²SCAN single point, 2 runs (12 atoms): 7 s (30 k-points) and 18 s (5×5×5 k-mesh) on 4 vCPUs (AMD EPYC).", "Our DFT code, r²SCAN single point with band energies, 2 runs (12 atoms, 30 k-points): 7 s (bands at 56 k-points) and 9 s (bands at 77 k-points) on 16 vCPUs (AMD EPYC).", "Our DFT code, r²SCAN single point with band energies (12 atoms, 63 k-points, bands at 4 k-points): 15 s on 4 vCPUs (AMD EPYC).", "Our DFT code, HSE06 single point with band energies (12 atoms, 60 k-points, bands at 4 k-points): 3.3 min on 16 vCPUs (Intel Xeon).", "Our DFT code, r²SCAN DFPT Γ-point phonons, permittivity and Born charges with their ground state (12 atoms, 84 k-points, 128-point k-mesh for the field's response in a reduced basis, 1,152-point k-mesh for the sum of the electric susceptibility): 14 min on 16 vCPUs (AMD EPYC).", "pydefect, finite-size charge corrections, 16 runs: 2 to 3 s each on 4 vCPUs (AMD EPYC), summing to 37 s.", "Its runs, timed or not, include those on the perfect crystal, and any on an element, but not those behind its hull of competing phases."]}}